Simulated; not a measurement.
{"formula": "TiRuIrIn", "space_group": "F-43m", "property": "dielectric response", "method": {"name": "r²SCAN perturbation theory, at 0 K", "program": "dft", "known_error": "In our tests against measurements, in r²SCAN, electronic permittivities were typically 5% off (81 crystals)."}, "notes": ["HSE06, or a U, can also open a gap in a crystal that is really a metal, and an insulator's response then doesn't apply to it.", "The remaining notes are on the crystal's structure and ground state.", "The ground state's two gaps alone don't show whether spin–orbit coupling has inverted the bands."], "caution": "The crystal's structure or ground state is in some doubt; see the notes after the results.", "structure": {"cell": {"a": 6.279}, "sites": [["Ti", "4a", 0, 0, 0], ["Ru", "4c", 0.25, 0.25, 0.25], ["Ir", "4d", 0.75, 0.75, 0.75], ["In", "4b", 0.5, 0.5, 0.5]], "relaxed_in": "r²SCAN", "starting_structure": "a calculated one from the Alexandria database"}, "values": {"static_permittivity": null, "electronic_permittivity": null, "ionic_permittivity": null, "refractive_index": null, "principal_refractive_indices": null, "birefringence": null, "reflectance_below_the_gap": null, "electronic_polarisability_Å3_per_formula_unit": null, "static_permittivity_tensor": null, "electronic_permittivity_tensor": null, "born_charges_e": null, "infrared_active_frequencies_cm-1": null, "permittivity_that_each_adds": null, "other_optical_frequencies_cm-1": null, "highest_polar_longitudinal_frequency_cm-1": null}, "ground_state": {"method": "r²SCAN", "program": "dft", "energy_above_hull_meV_per_atom": 0, "magnetic_order": "none"}, "notes_on_the_results": {"notes": ["No permittivity is given. In r²SCAN the crystal has no gap, so it screens a steady field completely.", "The crystal has no gap in r²SCAN, and a separate run found one of 0.24 eV in HSE06. In our tests on eight semiconductors of Ru or Ir, HSE06's gaps were 0.3 eV wider than measured on average, and r²SCAN's were the nearer in six. Band gap in HSE06, with spin–orbit coupling: 0.26 eV, against 0.24 eV without it. With it the least direct gap is 0.31 eV.", "The remaining notes are on the crystal's structure and ground state.", "The ground state's bands, in r²SCAN, touch or overlap only slightly, and that functional can close a real gap."]}}